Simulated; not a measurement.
{"formula": "Mg4Pd2Ga5", "space_group": "P2/m", "property": "electric field gradients and quadrupole couplings", "method": {"name": "r²SCAN", "program": "our DFT code", "known_error": "In our tests on 74 crystals, 83 quadrupole couplings of various elements lay typically 10% from the measured ones, and within 25% four times in five, though small ones can be far off."}, "notes": ["The gradients are for atoms at rest. Vzz is the tensor's principal value of largest size. A coupling is the size of eQVzz/h, for the isotope's tabulated quadrupole moment Q (Stone, IAEA, INDC(NDS)-0833, 2021). A site's number counts its element's sites in the structure's order.", "The gradient at Pd is what is left of large parts that cancel. In our repeats of gradients over 0.3 × 10²¹ V/m² that passed our other checks, our DFT code's and VASP's sizes differed by over a quarter at 3 of 36 sites of Pd and 12 of 55 of Pt."], "caution": "Some of these results are doubtful; see the notes after them.", "values": {"sites": {"Mg1": {"Vzz_1e21_V_per_m2": 0.59, "asymmetry": 0.03, "isotope": "25Mg", "quadrupole_coupling_size_MHz": 2.83, "highest_NQR_line_MHz": 0.849}, "Mg2": {"Vzz_1e21_V_per_m2": 0.93, "asymmetry": 0.85, "isotope": "25Mg", "quadrupole_coupling_size_MHz": 4.48, "highest_NQR_line_MHz": 1.21}, "Pd": {"Vzz_1e21_V_per_m2": 2.44, "asymmetry": 0.82, "isotope": "105Pd", "quadrupole_coupling_size_MHz": 38.9, "highest_NQR_line_MHz": 10.6}, "Ga1": {"Vzz_1e21_V_per_m2": 3.36, "asymmetry": 0.69, "Vzz_axis": "along b", "isotope": "69Ga", "quadrupole_coupling_size_MHz": 13.9, "highest_NQR_line_MHz": 7.46}, "Ga2": {"Vzz_1e21_V_per_m2": -7.26, "asymmetry": 0.52, "Vzz_axis": "towards a neighbouring Pd", "isotope": "69Ga", "quadrupole_coupling_size_MHz": 30.0, "highest_NQR_line_MHz": 15.7}, "Ga3": {"Vzz_1e21_V_per_m2": -6.44, "asymmetry": 0.99, "isotope": "69Ga", "quadrupole_coupling_size_MHz": 26.6, "highest_NQR_line_MHz": 15.3}}}, "structure": {"cell": {"a": 6.838, "b": 3.08, "c": 9.159, "beta": 94.27}, "sites": [["Mg", "2m", 0.2512, 0, 0.5501], ["Mg", "2m", 0.331, 0, 0.1142], ["Pd", "2n", 0.4288, 0.5, 0.3495], ["Ga", "1b", 0, 0.5, 0], ["Ga", "2n", 0.0556, 0.5, 0.3028], ["Ga", "2n", 0.306, 0.5, 0.8334]], "relaxed_in": "r²SCAN", "starting_structure": "a calculated one from the Alexandria database"}, "ground_state": {"method": "r²SCAN", "program": "our DFT code", "energy_above_hull_meV_per_atom": 72, "magnetic_order": "none"}, "notes_on_the_results": {"notes": ["At Ga1, a coarser mesh of k-points changes the gradient by 10%.", "By Löwdin's projections, Ga1's p orbital along the axis of Vzz holds 0.73 electrons, and the two across it 0.81 each on average; Ga2's p orbital along the axis of Vzz holds 0.94 electrons, and the two across it 0.80 each on average; Ga3's p orbital along the axis of Vzz holds 0.93 electrons, and the two across it 0.81 each on average. These counts move charge from anions to cations, so they compare only between sites with like neighbours, and to about 0.03 electron. In our tests an imbalance of under 0.2 electron followed the gradient poorly.", "At Mg1, Mg2 and Pd, a coarser mesh of k-points may change the gradient by up to a quarter, or by 0.04 × 10²¹ V/m² where it is small.", "Where the asymmetry is near 1, Vzz's sign and axis say little."]}, "run_times": {"this_property": ["Our DFT code, r²SCAN single point with electric field gradients, 2 runs (11 atoms): 11 s (440 k-points) and 19 s (980 k-points) on 16 vCPUs (AMD EPYC).", "Our DFT code, r²SCAN single point (11 atoms, 440 k-points): 15 s on 16 vCPUs (AMD EPYC).", "Together these used 12 vCPU-minutes."]}}